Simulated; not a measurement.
{"title": "Selective deposition: a molecule's loss from a full layer of Si(nBu)(OH)₃ [butyltrihydroxysilane] on bare Cu(111), by heat", "notation": "A star marks what is bound to the surface. Where an atom or a bond is called the face's, it may be the layer's.", "scope": "Only a few sorts of loss were searched, and “the by-product” is whatever leaves the layer. The molecule's going back as it came isn't among them. What a scission leaves on the metal wasn't followed further. No other isomer of what leaves was searched.", "series": [{"series": "Selective deposition: a molecule's loss from a layer of Si(nBu)(OH)₃ [butyltrihydroxysilane] on each surface, by heat", "what_changes": "the surface"}, {"series": "Selective deposition: a molecule's loss from a layer of each inhibitor on bare Cu(111), by heat", "what_changes": "the inhibitor"}], "method": {"slab": "The slab was cut from the bulk crystal, with 4 atomic layers. The lowest 2 are held at the bulk's places. Its pattern was then repeated in a wider cell. It carries a layer of SiC₄H₁₁O₃ from Si(nBu)(OH)₃, held by O–Cu bonds (Si(nBu)(OH)₃ → SiC₄H₁₁O₃* + ½ H₂), with 8 in the cell, or 5.4 per nm². Learned potentials proposed that packing, and it's full by our own criterion. For each sort of loss up to three molecules were tried, from the half that the potential finds better held (or the nearest pairs, for a disulfide), and the easiest is given. A weaker one may go sooner, and the last ones later. For this record DFT relaxed all but the 54 held atoms of the slab's 260 (Cu₁₀₈Si₈C₃₂H₈₈O₂₄), in a periodic cell of 13.08 by 13.08 Å at 120° (1.48 nm²) that is 30 Å high.", "dft": "Plane-wave PAW DFT, with a cutoff of 540 eV (around which the plane waves fade out), a 2×2 mesh of k-points shifted from Γ by 0.5 and 0.5 of a step, Gaussian smearing of 0.2 eV and a dipole correction. Structures were converged on r²SCAN+rVV10's own forces, to 0.03 eV/Å unless a doubt says otherwise, by our optimiser, in which a learned potential only chooses the next point. Each energy is then a single point with a search for lower electronic states, magnetic ones included. The values in optB88-vdW, rev-vdW-DF2 and RPBE are such single points on r²SCAN+rVV10's structures, and not those methods' own minima or saddles. RPBE has no dispersion term, so can put a state that dispersion binds, as it does a large adsorbed molecule, far too high.", "search_for_reactions": "The sorts of reaction were chosen by rule, from the molecule's groups and the face's sites. Each was searched with the potential PET-MAD (PET-MAD-S 1.6, learned from r²SCAN without spin), with D3(BJ) added, from many conformers at a few sites of each kind, by climbing from half-made bonds and by driving them. DFT followed the likeliest paths of the likeliest sorts, going by their tops and by how firmly their products are held. A product is its own path's, and a lower one may lie at another site. A saddle has a negative curvature in DFT, and was followed down on both sides. No barrier was searched for between the layer and a path's own start. A lower path, or another reaction altogether, may exist.", "warnings": "The optimiser's points go through the program's interface for dynamics, which can warn of a trajectory's energy whenever the search jumps to an unrelated structure. A real change of electronic state at a given structure shows against its single point, and is then listed as a doubt.", "states": "All of these are r²SCAN+rVV10's, unless a key names another method. An atom's number is its place in the cell, and a bonded neighbour is any atom within about 1.3 times the sum of the covalent radii, which at a saddle can be a mere contact. Energies count from the surface before the step, with any arriving gas far away. An imaginary wavenumber is from DFT's curvature along a direction that the optimiser's model gave, so its size is a lower limit. Atoms' moments are Hirshfeld's. The dipole is the whole cell's, and is positive where its positive end is on top. Lists of vibrations hold the other atoms still, and so can give a smaller imaginary one. Positions are those of the molecule and the atoms that hold it, with the vacuum along +z."}, "known_errors": ["This method's transition states missed our check against measurements: r²SCAN+rVV10 put 18 of 19, mostly of small molecules on silicon and metals, lower against the gas than experiments do, and was off by 0.38 eV on average (76% of their mean size, or 3.7 decades in a rate at 250 °C), and rev-vdW-DF2 by 0.30 eV (59%). A second check judged r²SCAN+rVV10's mean errors by pass marks that we fixed beforehand. Its measurements are mostly of small molecules, and its desorptions mostly of weakly bound ones, near 200 K. The 55 free-energy barriers to desorption from metals were 22% off, mostly too high, which passes, but is no better than guessing one value for all (rev-vdW-DF2 was 30% off, mostly too low, and misses). Without Au and Ag r²SCAN+rVV10's error is 32%, which would miss. The 31 on bare oxides and graphite were 18% off, which passes (rev-vdW-DF2 was 29% off, and misses). The 20 prefactors of desorption were 1.5 decades off, mostly too high, which only just passes, but is no better than guessing one value for all. The 16 free-energy barriers to a first reaction on metals were 26% off, mostly too low, which misses (rev-vdW-DF2 was 26% off, mostly too low, and misses). The 14 free-energy barriers to a layer's decomposition on metals were 51% off, mostly too high, which misses, and is no better than guessing one value for all (rev-vdW-DF2 was 50% off, and misses). The worst was four times too high, in a perfect layer that left its fragments no free site, and 3 more layers gave no value. The 10 chances that a precursor reacts at a collision were 4.2 decades off, too high in 8, which misses, and is no better than guessing one value for all (rev-vdW-DF2 was 4.0 decades off, too high in 8, and misses). About half of those references are our estimates from the dose that saturates a face, whereas the calculation is for its best site. The 12 chances that H₂ or CH₄ reacts at a collision with a metal were 1.6 decades off, too high in 12, which passes (rev-vdW-DF2 was 1.0 decades off, too high in 10, and passes). The 43 full layers' densities were 27% off, which misses. On metals the outcome was right for 42 of 43 molecules that react on heating, and 18 of 27 that leave whole, which misses. Another 5 of its slowest cases hadn't ended. No rate was checked for a precursor of Mo, Ru or Hf, on a native oxide, or for any precursor on a layer.", "Outside the rates, energies are electronic ones, extrapolated to no smearing, with no zero-point, thermal or entropy terms and no spin–orbit coupling. They hold for this slab and coverage, and the slab's size wasn't varied for this case.", "The layer is one small, perfect patch, and its neighbours' rearranging adds noise to every energy. A molecule beside a gap, a step or an earlier loss may go much sooner. One that has made further bonds to the face or to its neighbours, which this layer leaves out, may go much later.", "These are calculated steps on ideal slabs, and no forecast of whether or where a film grows, even where the methods agree. A rule that we built on such steps called 22 of 50 published cases of selective deposition rightly (44%), where always saying “no selectivity” gets 25."], "doubts": ["Some of these results are doubtful; see the notes after them."], "reactions": [{"sort": "Si–C scission", "reacting_bonds": {"where_the_path's_search_began": "with the C brought to a Cu atom bonded to nine Cu and one O, for the first molecule that was tried", "bonds_to_break": ["Si147–C151"], "pairs_that_the_search_drew_together": ["C151–Cu88"]}, "outcome": "One saddle was found on the path.", "reference": "Its energies count from another form of the surface, 0.08 eV below the prepared one in r²SCAN+rVV10.", "values": [{"quantity": "energy of the highest saddle, from the surface before it", "eV": {"r²SCAN+rVV10": 2.95, "optB88-vdW": 2.92, "rev-vdW-DF2": 2.89, "RPBE": 2.75}, "agreement": "The slab's 3 methods with dispersion agree on the sign, and span 0.06 eV, or 2% of r²SCAN+rVV10's value. RPBE, without dispersion, has the same sign as r²SCAN+rVV10."}, {"quantity": "reaction energy with all the products on the surface, from the surface before it"}], "notes": ["The search met a form of the surface 0.08 eV below the one that it began from, and energies count from the lower. A state that doesn't share that form may be too high by about as much."], "states": [{"state": "the path's start", "is": "a minimum", "energy_eV": 0.0, "lengths_Å": {"Si147–C151": 1.86, "C151–Cu88": 4.86}}, {"state": "the saddle", "is": "a saddle", "energy_eV": 2.95, "lengths_Å": {"Si147–C151": 2.62, "C151–Cu88": 5.04}, "imaginary_wavenumber_per_cm": 212, "bonded_neighbours_Å": {"Cu88": "9 Cu at 2.46 to 2.55, Si147 2.71", "Si147": "O164 1.57, O161 1.60, O162 1.62, Cu88 2.71", "C151": "H160 1.08, H159 1.09, C150 1.48"}, "bader_charges_e": {"Cu88": 0.06, "Si147": 2.98, "C151": -0.15}, "moments_muB": {"cell": 0.93, "Cu88": 0.0, "Si147": 0.06, "C151": 0.58}, "work_function_eV": 3.84, "dipole_e_Å": 0.91}, {"state": "the path's end", "is": "a minimum", "lengths_Å": {"Si147–C151": 3.62, "C151–Cu88": 5.87}, "bonded_neighbours_Å": {"Cu88": "9 Cu at 2.43 to 2.55, Si147 2.47", "Si147": "O164 1.60, O161 1.61, O162 1.66, Cu88 2.47, Cu93 2.52, Cu92 2.85", "C151": "H160 1.08, H159 1.08, C150 1.48"}, "bader_charges_e": {"Cu88": -0.1, "Si147": 2.68, "C151": -0.09}, "moments_muB": {"cell": 0.98, "Cu88": 0.0, "Si147": 0.01, "C151": 0.69}, "work_function_eV": 4.18, "dipole_e_Å": 0.62, "other_bonds_since_the_reactants": "Cu88–Si147, Cu92–Si147 and Cu93–Si147 formed, and Cu88–O161 parted"}], "vibrations_at_its_top": {"method": "r²SCAN+rVV10, harmonic, with imaginary wavenumbers written as negative", "moving_atoms": "CH2OSi", "zero_point_energy_less_the_reactants_eV": -0.08, "wavenumbers_per_cm": [3216, 3105, 1451, 1056, 1009, 814, 777, 679, 462, 421, 361, 314, 256, 228, -204]}, "positions_Å": {"the saddle": "Cu88 5.13 3.78 12.19; Si147 6.18 2.74 14.46; C150 7.27 2.37 17.84; C151 7.03 3.44 16.85; H159 6.19 4.12 17.00; H160 7.89 3.86 16.34; O161 5.29 4.07 14.54; O162 5.31 1.54 15.11; O164 7.72 2.54 14.19", "the path's end": "Cu88 5.15 3.75 12.17; Cu92 5.07 1.32 12.09; Cu93 7.31 2.50 12.17; Si147 6.02 2.85 14.30; C150 7.69 2.41 18.51; C151 7.63 3.47 17.48; H159 6.94 4.29 17.61; H160 8.13 3.38 16.53; O161 5.41 4.01 15.24; O162 5.25 1.57 15.02; O164 7.59 2.57 14.18"}}], "rates": {"about": "Rates are by transition-state theory, from each named method's energies on r²SCAN+rVV10's structures, with a value for each temperature. The spread is the range of the methods' logarithms. rev-vdW-DF2 and optB88-vdW are close kin, so their agreement shows little. Gases are ideal, with their translation, rigid rotation, symmetry number and spin. Calculated vibrations are r²SCAN+rVV10's harmonic ones, of the whole molecule and of the surface's light atoms that it engages. A small imaginary one counts as real, and any under 50 cm⁻¹ is raised to that. Estimated vibrations come from a rule of ours, which turns a gas's rigid motions into soft vibrations and is fitted to calculated ones, so their prefactors are only typical ones. On 919 calculated states, most of them outside that fit, it misses the free energy's thermal part by 12% on average (about 13-fold in a rate at 280 °C), and by far more with bulky ligands, so it's shifted to match a like calculated state where there is one. “At once” marks a constant over kT/h, about 10¹³ s⁻¹, where this theory fails and no spread is given. A reaction's rate is how fast an unreacted site is converted for good, if that were its only reaction. A product can fall back until its by-product leaves, or until a further step uses it up, which is assumed to take a second. Only the time that a site spends unreacted is counted, so a rate can exceed that step's. Tunnelling, other conformers and a weakly bound molecule's free gliding are left out, so the spread isn't the whole error. These are single steps on an ideal face, and not rates of growth.", "celsius": [150, 250, 350, 450], "reactions": [{"note": "By r²SCAN+rVV10 at 150 °C its product mostly falls back, so its rate rests on the assumed further step, and would be higher if that is quicker, as when its parts move apart on the metal or one of them desorbs.", "vibrations": "calculated and estimated", "over_its_transition_state": {"log10_prefactor_per_second_at_250_C": 13.7, "arrhenius_activation_energy_eV_at_250_C": {"r²SCAN+rVV10": 2.92, "rev-vdW-DF2": 2.86, "optB88-vdW": 2.89}, "log10_rate_constant_per_second": {"r²SCAN+rVV10": [-21.0, -14.4, -9.9, -6.6], "rev-vdW-DF2": [-20.4, -13.9, -9.4, -6.2], "optB88-vdW": [-20.7, -14.2, -9.7, -6.4], "spread": [0.6, 0.5, 0.5, 0.4]}}}]}, "notes_on_the_results": {"doubts": ["In C₄H₁₁O₃Si* → C₄H₉* + H₂O₃Si* nothing was followed to the gas. Its products lie where the path ended, which may be far above their lowest places. So the molecule may decompose nearly as fast as it crosses that top."]}, "run_times": ["r²SCAN+rVV10 relaxation, with the learned potential PET-MAD choosing the steps, 2 runs (260 atoms): 277 to 370 s each on 16 vCPUs (AMD EPYC, Intel Xeon).", "r²SCAN+rVV10 single point, with a search for lower electronic states, 5 runs (260 atoms): 1,476 to 3,879 s each on 16 vCPUs (AMD EPYC, Intel Xeon).", "search for the step's paths with the learned potential PET-MAD and D3(BJ) (260 atoms): 18,803 s on 32 vCPUs (AMD EPYC).", "r²SCAN+rVV10 search for saddles and their ends in the DFT code, with the learned potential PET-MAD choosing the steps (260 atoms): 8,030 s on 16 vCPUs (Intel Xeon).", "r²SCAN+rVV10 search for saddles and their ends in the DFT code, with the learned potential PET-MAD choosing the steps (260 atoms): 5,821 s on 32 vCPUs (AMD EPYC).", "r²SCAN+rVV10 single point, with a search for lower electronic states, 3 runs (260 atoms): 1,131 to 2,333 s each on 32 vCPUs (Intel Xeon).", "rev-vdW-DF2 single point, with a search for lower electronic states (260 atoms): 1,030 s on 16 vCPUs (AMD EPYC).", "optB88-vdW single point, with a search for lower electronic states (260 atoms): 1,283 s on 16 vCPUs (Intel Xeon).", "RPBE single point, with a search for lower electronic states (260 atoms): 876 s on 16 vCPUs (AMD EPYC).", "rev-vdW-DF2 single points on 2 structures in the DFT code, with a search for lower electronic states (260 atoms): 1,214 s on 32 vCPUs (AMD EPYC).", "optB88-vdW single points on 2 structures in the DFT code, with a search for lower electronic states (260 atoms): 998 s on 32 vCPUs (AMD EPYC).", "RPBE single points on 2 structures in the DFT code, with a search for lower electronic states (260 atoms): 1,158 s on 32 vCPUs (AMD EPYC).", "r²SCAN+rVV10 force constants by finite differences in the DFT code (260 atoms): 3,420 s on 32 vCPUs (Intel Xeon).", "r²SCAN+rVV10 force constants by finite differences in the DFT code (260 atoms): 4,188 s on 16 vCPUs (Intel Xeon)."]}